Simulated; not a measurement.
{"formula": "BaMn(CO3)F2", "space_group": "P6_3/m", "property": "electric field gradients and quadrupole couplings", "method": {"name": "r²SCAN+U (U = 1.7 eV on Mn)", "program": "dft", "known_error": "In our tests on 74 crystals, none a known magnet or with a U, 83 quadrupole couplings lay typically 10% from the measured ones, but small ones can be far off, and in four salts with nearly degenerate d orbitals Fe's Mössbauer splittings were mostly 1.6 to 3 times too large."}, "notes": ["The gradients are for atoms at rest. Vzz is the tensor's principal value of largest size. A coupling is the size of eQVzz/h, for the isotope's tabulated quadrupole moment Q (Stone, IAEA, INDC(NDS)-0833, 2021).", "The gradients are those of the magnetic state, whose order, uneven filling of the orbitals or slight distortion can give a site a gradient or an asymmetry that the structure's symmetry forbids. Where it makes a site's atoms differ, the largest is given. An NQR line leaves out the hyperfine field of that order, which would split it.", "The remaining notes are on the crystal's structure and ground state.", "In our tests on oxides of divalent Mn or Ni, the gap in r²SCAN with a U was mostly too narrow, by up to 1.8 eV.", "r²SCAN+U can choose the wrong magnetic order, or give one to a crystal that really has none."], "structure": {"cell": {"a": 4.916, "c": 9.855}, "sites": [["Ba", "2b", 0, 0, 0], ["Mn", "2c", "1/3", "2/3", 0.25], ["C", "2d", "2/3", "1/3", 0.25], ["O", "6h", 0.373, 0.1278, 0.25], ["F", "4f", "1/3", "2/3", 0.042]], "relaxed_in": "r²SCAN+U (U = 1.7 eV on Mn)", "starting_structure": "a measured one from the Crystallography Open Database"}, "values": {"sites": {"Ba": {"Vzz_1e21_V_per_m2": 1.76, "asymmetry": 0.0, "isotope": "137Ba", "quadrupole_coupling_size_MHz": 10.1, "highest_NQR_line_MHz": 5.03}, "Mn": {"Vzz_1e21_V_per_m2": -4.38, "asymmetry": 0.01, "Vzz_axis": "along c (towards a neighbouring F)", "isotope": "55Mn", "quadrupole_coupling_size_MHz": 34.9, "highest_NQR_line_MHz": 10.5}, "C": {"Vzz_1e21_V_per_m2": 3.17, "asymmetry": 0.0}, "O": {"Vzz_1e21_V_per_m2": 11.2, "asymmetry": 0.73, "isotope": "17O", "quadrupole_coupling_size_MHz": 6.91, "highest_NQR_line_MHz": 1.91}, "F": {"Vzz_1e21_V_per_m2": 3.02, "asymmetry": 0.0}}}, "ground_state": {"method": "r²SCAN+U", "program": "dft", "energy_above_hull_meV_per_atom": 7, "magnetic_order": "antiferromagnetic"}, "notes_on_the_results": {"notes": ["By Löwdin's projections, Mn's d orbitals hold 5.21 electrons, and dxy + dx²−y² − (dxz + dyz)/2 − dz² is −0.02, with z along the axis of Vzz. These counts move charge from anions to cations, so they compare only between sites with like neighbours, and to about 0.03 electron. A positive imbalance makes Vzz more positive, but uneven p orbitals, which aren't counted, often outweigh it."]}, "run_times": {"this_property": ["r²SCAN+U single point with electric field gradients (32 atoms, 128 k-points, spin-polarised): 57 s on 16 vCPUs (AMD EPYC).", "r²SCAN+U single point (32 atoms, 128 k-points, spin-polarised): 42 s on 16 vCPUs (AMD EPYC).", "Together these used 26 vCPU-minutes."]}}